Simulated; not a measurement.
{"formula": "MgTiO3", "space_group": "R-3", "property": "the electronic and static permittivities, Born charges and optical vibrations at Γ", "method": {"name": "the dielectric response, starting from the crystal as relaxed in HSE06+D3", "program": "our DFT code", "run_in": "HSE06+D3", "as_run": ["Our DFT code calculated the response to a field and the vibrations at Γ by perturbation theory in HSE06+D3, for the relaxed crystal. The force constants come from a coarser k-mesh than usual, and are corrected by the change that r²SCAN shows between the two."], "by_quantity": ["birefringence: HSE06+D3, of the electrons alone, at long wavelengths; in size", "refractive index: HSE06+D3, of the electrons alone, at long wavelengths"], "in_general": "Perturbation theory gives the electronic permittivity and, except in most magnets, the Born charges. Where it can't take the ground state's functional, another stands in. Harmonic vibrations give the ions' part. Against measurements, r²SCAN's electronic permittivity was typically 5% off (HSE06's 2%), at worst 31% high or 66% low, and the top frequency 3%. Across 120 crystals, r²SCAN's static permittivity was typically 4% off below 20, and 21% above. Our DFT code gives the electrons' response and force constants. A repeat uses VASP. Our own scripts take slopes where runs give only forces or Berry phases, impose symmetry and sum rules, find the modes, and apply Gonze and Lee's formulas."}, "notes": ["Our DFT code calculated the response to a field and the vibrations at Γ by perturbation theory in HSE06+D3, for the relaxed crystal. The force constants come from a coarser k-mesh than usual, and are corrected by the change that r²SCAN shows between the two."], "values": {"electronic_permittivity": 4.11, "static_permittivity": 16.8, "refractive_index": 2.027, "birefringence": 0.233, "lowest_optical_vibration_at_Γ_in_cm⁻¹": 234, "highest_vibration_at_Γ_without_the_longitudinal_shift_in_cm⁻¹": 746, "highest_vibration_at_Γ_with_the_longitudinal_shift_in_cm⁻¹": 849}, "structure": {"cell": {"a": 5.004, "c": 13.707}, "sites": [["Mg", "6c", 0, 0, 0.145], ["Ti", "6c", 0, 0, 0.3554], ["O", "18f", 0.0183, 0.3718, 0.9201]], "relaxed_in": "HSE06+D3", "starting_structure": "a measured one from the Crystallography Open Database"}, "notes_on_the_results": {"notes": ["Electronic permittivity ε∞, with the ions held: 4.42 in the plane of a and b and 3.49 along c, with a mean of 4.11. Well below the gap and above the vibrations, the mean gives a refractive index of 2.027, and the birefringence is 0.233, with the lower index for a field along c.", "Born charges in e, as means over directions: Mg +2.36 (principal values +2.23, +2.23 and +2.63), Ti +4.70 (principal values +3.08, +5.51 and +5.51), O −2.35 (principal values −3.55, −2.18 and −1.33).", "Static permittivity, with the ions free and the cell held: 19.6 in the plane of a and b and 11.2 along c, with a mean of 16.8. Of the 12.7 that the ions add to the mean, 4.11 comes from the vibration at 341 cm⁻¹ (kinetic energy 51% Mg and 42% O), 3.12 from that at 286 cm⁻¹ (39% O, 37% Ti and 24% Mg) and 1.85 from that at 319 cm⁻¹ (59% O and 40% Mg). The polar vibrations' mean frequency, weighted by what each adds and taken over inverse squares, is 346 cm⁻¹.", "Optical vibrations at Γ, without the longitudinal shift, run from 234 to 746 cm⁻¹, and number 27. The lowest one's kinetic energy is 77% Ti and 20% Mg, and the highest one's 99% O. With the field that a long polar wave brings, the highest frequency in any direction is 849 cm⁻¹, and that vibration's kinetic energy is 66% O and 27% Ti."]}, "run_times": {"this_calculation": ["Our DFT code, HSE06+D3 DFPT Γ-point phonons with their ground state (10 atoms, 4×4×4 k-mesh): 7.8 min on 16 vCPUs (Intel Xeon).", "Our DFT code, r²SCAN DFPT Γ-point phonons with their ground state, 2 runs (10 atoms): 93 s (4×4×4 k-mesh) and 2.3 min (98 k-points) on 16 vCPUs (Intel Xeon).", "Our DFT code, HSE06 single point (10 atoms, 3×3×3 k-mesh): 22 s on 16 vCPUs (Intel Xeon).", "Our DFT code, HSE06 DFPT permittivity and Born charges with their ground state (10 atoms, 3×3×3 k-mesh, 4×4×4 k-mesh for the field's response in a reduced basis, 3×3×3 k-mesh for the exact exchange in that response): 4.0 min on 16 vCPUs (Intel Xeon).", "Together these used 4.3 vCPU-hours."]}}